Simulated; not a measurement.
{"formula": "MnS", "space_group": "Fm-3m", "property": "the gap and the moments in a hybrid functional", "method": {"name": "a hybrid functional, starting from the crystal as relaxed in r²SCAN", "program": "dft", "settings": {"hybrid": "r2SCAN0"}, "run_in": "r²SCAN0", "as_run": ["The DFT code calculated the crystal as relaxed in r²SCAN, with no atom moved and in its magnetic order, in r²SCAN0, which has 25% exact exchange at every range, with the rest of exchange and correlation from r²SCAN."], "in_general": "Bands and any moments are made self-consistent in the hybrid from the ground state's magnetic order, with atoms held and without spin–orbit coupling. The less a crystal screens, the more exact exchange it needs. In our tests against 125 nonmagnetic solids' measured gaps, HSE06 was mostly nearer where PBE0 gave under 5 eV, which averaged 0.5 too wide. PBE0 was nearer above. Beyond 6.5 eV both fell short. The DFT code gives the levels and the moments, and our own scripts find the band edges among them."}, "notes": ["The DFT code calculated the crystal as relaxed in r²SCAN, with no atom moved and in its magnetic order, in r²SCAN0, which has 25% exact exchange at every range, with the rest of exchange and correlation from r²SCAN."], "values": {"band_gap_by_r²SCAN0_in_eV": 4.13}, "structure": {"cell": {"a": 5.169}, "sites": [["Mn", "4a", 0, 0, 0], ["S", "4b", 0.5, 0.5, 0.5]], "relaxed_in": "r²SCAN", "starting_structure": "a measured one from the Crystallography Open Database"}, "notes_on_the_results": {"notes": ["Band gap (r²SCAN0): 4.13 eV, indirect. The least direct gap is 4.74 eV. That is in the zone of the magnetic cell, which is twice as large as the crystal's primitive cell and folds its bands. r²SCAN's own gap is 1.71 eV, and its least direct gap is 2.15 eV.", "Moments in r²SCAN0: Mn 4.46 (4.30 before) μB, with a net moment of 0.00 μB per formula unit."]}, "run_times": {"this_calculation": ["r²SCAN0 single point with band energies (4 atoms, 108 k-points, bands at 3 k-points, spin-polarised): 20 s on 16 vCPUs (Intel Xeon)."]}}